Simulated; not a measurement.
{"film": "amorphous Ga–Zn oxide (Ga:Zn = 5:1)", "defect": "a doubly ionised oxygen vacancy", "series": "Oxygen vacancies in whole cells of amorphous In–Ga–Zn oxides, from film to film", "method": "Plane-wave PAW DFT in our DFT code, at the one k-point (¼, ¼, ¼) and at the film's own fixed lattice. r²SCAN found the structures, with the middle of a smooth cutoff at 330 eV in the searches and then at 540 eV. HSE06, DD-PBE0 and HISS are single points at those structures, at 510 eV. DD-PBE0 has 1/ε∞ = 0.309 of exact exchange, by the film's calculated ε∞, and HISS is a double range-separated hybrid. An even number of electrons was relaxed without spin, and then tested for a lower magnetic state in r²SCAN, but not in the hybrids. \"HSE06, relaxed\" has each structure converged again in HSE06. The search alone was at the k-point (½, ½, ½). A site is named by the metals about its O in the perfect film. A vacancy's site is the O's place that is left over when all O are matched to those by the least movement. The vacancy was relaxed at every O, and again with each near O halfway into it. Further starts came from a learned potential, which relaxed nine hard shakes at every O, and annealed the 16 lowest sites for 16 ps at up to 900 K. The neutral vacancy was relaxed at every O and about the lowest ionised forms, with metals drawn together, but had no anneal of its own, which may raise the level. A neutral form counts only if it keeps its electrons, though one that gives them to the conduction band may lie lower. A minimum or a hop wasn't kept if its atoms that move over 0.5 Å (16 or more, for a neutral form) form a chain across the cell, and so join their own images. A glass can relax for good when it's disturbed. So at low or limiting minima the defect was undone and the film relaxed, and any gain of over 0.05 eV was added back there, and at each minimum that is nearer to that film than to the first. That test can miss a gain, so a low site may still owe some of its depth to one. It can also find a gain that a form hadn't taken, which puts that form too high. A vacancy's O was put back in its own place and in other holes, 24 of them for the lowest sites. Hops between those minima were then tried in rounds, the likeliest to carry the flow first, by nudged elastic bands, and each saddle was converged and relaxed down both sides. It gets the lesser of their gains, and lies no lower than either. A converged elastic band also joins its own ends, at its top, and a low one that failed to was run longer, with twice the images. A band can step over a narrow saddle or a gain, or pass through a minimum or a hop that spans the cell, and so may join its ends too low. A minimum's chain across the cell was counted from the first film. But once the search had ended, up to two refused minima of charge +2 were tested further, if they lay over 0.05 eV under the lowest and had no chain as counted from a film that had relaxed for good. Each was kept if it stayed that low after more tests for a gain, and also after allowing for its change against plain vacancies in a cell four times as large. A gain that those tests found was also added back at any kept minimum that is nearer to its film than to every earlier one. The long-range barrier is the top of the lowest way that was found from a site to its own periodic image, over the cell's lowest site, without the zero-point energy. The diffusivity D is that of one defect in equilibrium on the whole periodic network, as the mean of three axes. The search aims at the lowest way in any direction, so D is often that of one channel, which repeats from cell to cell. Rates are from harmonic transition-state theory with quantum modes and no thermal expansion, times Skodje and Truhlar's tunnelling factor for a parabolic barrier. A prefactor is one saddle's rate divided by exp(−barrier/kT), so it includes the zero-point energy, which the barrier leaves out. Every method's rate has r²SCAN's prefactor, in which any other mode within 15 cm⁻¹ of zero counts as 15. The modes are the whole cell's, at the search's settings. A site's share of the time includes its vibrations' free energy, and a rate from the lowest site counts only for that site's share. Only the sites and saddles that matter most were converged at 540 eV, and have their own hybrids and modes. The rest keep the search's energies, moved as those moved on average, though a hybrid can reorder them by a few tenths of an eV. A linear fit of ours, of the hybrids' energies to interatomic distances, then picked any further minima of charge +2 that a hybrid might put under the lowest, and up to three of those were converged too. One was passed over if it lay in another relaxed film, or if its own or a neighbour's undoing showed a gain in r²SCAN, or by that fit one of over half its depth in a hybrid. No value is the fit's. It also picked saddles to converge, where their assumed heights made a hybrid's way across seem too low or too high. A step's free energy is never taken as lower than that of either end. Where unconverged minima more than halved D in that way, the weightiest were converged too. A missed hop would make D too low, and a missed deeper site too high. A real film also has rarer and deeper sites than one cell, and other defects that trap, so fewer defects should move more slowly there. A formation energy has the Fermi level at the same method's conduction edge, with the atoms at rest, counts O from ½O₂ and H from ½H₂, and has Kumagai and Oba's correction for a charge's images, as the mean over the cell's converged structures at that charge. The level is the Fermi level at which the lowest forms that were found at the two charges tie, wherever they lie in the cell. It's counted from that edge, so one in the gap is negative. D is the vacancy's, as the net flow of O that it carries, and not a tracer's. D at the edge is for the Fermi level at the conduction edge, if the ionised vacancy freely becomes the cell's lowest neutral one, which is assumed not to move. That one's hops would raise it, and a lower neutral form would lower it. It leaves out the charge +1, and the change in vibrations between those two. In, Ga and Zn count as bonded to O within 2.65, 2.35 and 2.5 Å, and to H within 2.45, 2.2 and 2.25. A bond to O is broken or made if it passes that by 0.15 Å on both sides. Each quantity is over those cells that have it. Without the gains that were added back, r²SCAN's mean barrier in the search would be 1.94 eV and not 1.66.", "film's_making": "The film is modelled by 8 cubic, periodic and stoichiometric cells of 174 atoms, with no surface and no hydrogen of their own. A learned potential cooled each from a melt, at 10 K/ps from 1,900 to 700 K, at no pressure. r²SCAN relaxed the cells to zero pressure, though a cube keeps a shear stress of about 1 GPa, and aged them: it put a vacancy (neutral, and +2) or a proton at each O, or a hydride beside each metal atom, relaxed, undid that and relaxed again, and kept any form that was over 0.04 eV lower with no O–O or metal–metal bond. A wider search can still find lower ones. A sputtered or ALD film isn't made so, and its structure may differ.", "known_errors": {"sites": "In six cells of different compositions, r²SCAN's search for the ionised vacancy went on with more starts at every O, about 65% more hops and a longer anneal at 1,000 K, which lowered the lowest site in two, by 0.05 and 0.15 eV (2 and 10% of the long-range barrier). None of those cells was of lowered density. A minimum that is nearer to several relaxed films than to the first takes the greatest of their gains, which may be too much. At the search's own sites every method takes r²SCAN's gain, which the lowest has in about a third of the cells. Some of a site's depth in a hybrid may be a gain of the film's that r²SCAN lacks. The remaining tests were of defects at single sites in such films. Forms in five compositions were relaxed again in cells eight times as large, in r²SCAN at the lower cutoff and with no new search. Some bare vacancies then gave their electrons to the band, and fell by 0.4 to 1.5 eV (30% of r²SCAN's gap or more), so the small cell can hold forms that a film wouldn't. They were all three neutral ones whose filled level lay within 0.3 eV of the conduction edge, three of 13 from there to 0.7, and seven of nine at +1 within 0.6, but none of 13 deeper forms. With electrons kept at the defect, 39 levels moved by 0.05 eV (root mean square; 4% of that gap), and 81 formation energies by 0.06, but 20 others, in which more than five atoms move over 0.5 Å, by 0.18 (15%). At the same structures, 16 r²SCAN levels differed in VASP by 0.04 eV, and 40 formation energies by 0.07 (root mean squares; 3 and 5% of the gap). From each method's conduction edge, 29 levels lay on average 0.57 eV higher in r²SCAN than in the RPA with G₀W₀'s edge, and 0.40 higher in HSE06 (19 and 14% of G₀W₀'s gap). DD-PBE0's and HISS's differed from the RPA's by 2 and 5% of it (root mean squares), though their gaps are 17% wider.", "diffusion": "An ionised vacancy's change fills much of so small a cell, so one cell's figures are rough. In six cells of different compositions, r²SCAN's search went on with more starts at every O, about 65% more hops and a longer anneal at 1,000 K. That found a lower way across in three, by 0.10 to 0.32 eV, and moved the barrier by 0.13 eV (root mean square; 9%) and D at 300 °C by 0.9 of a decade. In 12 cells the lowest site and the two weightiest saddles were converged again in a cell eight times as large, in r²SCAN at the lower cutoff and with no new search. The heights of 19 saddles moved by 0.27 eV (root mean square; 19% of the mean barrier), and by up to 0.8, while 5 didn't converge. None of those cells was of lowered density. A minimum that is nearer to several relaxed films than to the first takes the greatest of their gains, which may be too much. At the search's own sites every method takes r²SCAN's gain, which the lowest has in about a third of the cells. Some of a site's depth in a hybrid may be a gain of the film's that r²SCAN lacks. The remaining tests were of single hops in such films. At the full cutoff and with opposite finite differences, 12 hops' r²SCAN prefactors moved by 0.08 of a decade (root mean square; 20%), but the harmonic approximation itself wasn't tested. At the same structures, 31 r²SCAN barriers differed in VASP by 0.05 eV (root mean square; 6%). Against the RPA at the same structures, 36 barriers of defects with H were on average 12% lower in r²SCAN, and 7 to 8% in HSE06 and DD-PBE0, while HISS's scattered by 12%. For 24 of bare vacancies, the root mean square difference was 5% in HSE06 and DD-PBE0, 10% in r²SCAN and 14% in HISS."}, "lab_check": {"sites": "We found no measured thermodynamic level or formation energy of this defect in an amorphous film, so those and their trends with composition are unchecked. In crystalline ZnO, each method makes the vacancy deep, with no stable +1 charge, as is observed. Its filled level's depth there was 32% (1.0 eV) less than its absorption peak's energy in HSE06, which misses our bar of 0.8 eV, and 9 to 11% less in DD-PBE0 and HISS. With no bar set, 53 neutral vacancies' filled levels in amorphous InGaZnO₄ were compared with the mean optical depths of states in two sorts of transistor, which were put down to vacancies only by comparison with DFT. On average HSE06's were 17 and 31% too shallow, DD-PBE0's 36 and 13% too deep, and HISS's within 15%. HSE06's gap of amorphous InGaZnO₄ is 21% under measured ones, and DD-PBE0's and HISS's are 8 to 9% over.", "diffusion": "We found no measured barrier or rate that is known to be this defect's, so these values are unchecked. Models of films' anneals and transistors' drift that were built on like calculations have missed their tests against measurements."}, "density_g/cm³": 5.2, "cells": 8, "the level (+2/0) between a cell's lowest forms, from the conduction edge, in eV": {"cells": 8, "mean": {"r²SCAN": -0.1, "HSE06": -0.34, "DD-PBE0": -0.85, "HISS": -0.64, "HSE06, relaxed": -0.36}, "standard_deviation": {"r²SCAN": 0.12, "HSE06": 0.12, "DD-PBE0": 0.12, "HISS": 0.13, "HSE06, relaxed": 0.12}, "least": {"r²SCAN": -0.34, "HSE06": -0.58, "DD-PBE0": -1.07, "HISS": -0.84, "HSE06, relaxed": -0.59}, "most": {"r²SCAN": 0.07, "HSE06": -0.19, "DD-PBE0": -0.73, "HISS": -0.47, "HSE06, relaxed": -0.21}}, "a cell's lowest formation energy at charge +2, with the Fermi level at the conduction edge, in eV": {"cells": 8, "mean": {"r²SCAN": 3.13, "HSE06": 3.44, "DD-PBE0": 4.56, "HISS": 4.36, "HSE06, relaxed": 3.48}, "standard_deviation": {"r²SCAN": 0.2, "HSE06": 0.21, "DD-PBE0": 0.21, "HISS": 0.25, "HSE06, relaxed": 0.2}, "least": {"r²SCAN": 2.83, "HSE06": 3.14, "DD-PBE0": 4.24, "HISS": 4.06, "HSE06, relaxed": 3.2}, "most": {"r²SCAN": 3.41, "HSE06": 3.72, "DD-PBE0": 4.86, "HISS": 4.69, "HSE06, relaxed": 3.77}}, "a cell's lowest formation energy at charge 0, with the Fermi level at the conduction edge, in eV": {"cells": 8, "mean": {"r²SCAN": 2.93, "HSE06": 2.75, "DD-PBE0": 2.85, "HISS": 3.07, "HSE06, relaxed": 2.75}, "standard_deviation": {"r²SCAN": 0.19, "HSE06": 0.18, "DD-PBE0": 0.18, "HISS": 0.17, "HSE06, relaxed": 0.18}, "least": {"r²SCAN": 2.71, "HSE06": 2.55, "DD-PBE0": 2.64, "HISS": 2.85, "HSE06, relaxed": 2.55}, "most": {"r²SCAN": 3.18, "HSE06": 2.97, "DD-PBE0": 3.07, "HISS": 3.33, "HSE06, relaxed": 2.97}}, "the long-range barrier at charge +2, in eV": {"cells": 8, "mean": {"r²SCAN": 1.65, "HSE06": 1.68, "DD-PBE0": 1.74, "HISS": 1.81, "HSE06, relaxed": 1.68}, "standard_deviation": {"r²SCAN": 0.2, "HSE06": 0.22, "DD-PBE0": 0.21, "HISS": 0.24, "HSE06, relaxed": 0.22}, "least": {"r²SCAN": 1.4, "HSE06": 1.4, "DD-PBE0": 1.44, "HISS": 1.47, "HSE06, relaxed": 1.39}, "most": {"r²SCAN": 1.95, "HSE06": 1.96, "DD-PBE0": 2.01, "HISS": 2.08, "HSE06, relaxed": 1.96}}, "D's activation energy from 100 to 400 °C, in eV": {"cells": 8, "mean": {"r²SCAN": 1.63, "HSE06": 1.64, "DD-PBE0": 1.69, "HISS": 1.81, "HSE06, relaxed": 1.65}, "standard_deviation": {"r²SCAN": 0.24, "HSE06": 0.25, "DD-PBE0": 0.26, "HISS": 0.25, "HSE06, relaxed": 0.25}, "least": {"r²SCAN": 1.34, "HSE06": 1.29, "DD-PBE0": 1.33, "HISS": 1.43, "HSE06, relaxed": 1.29}, "most": {"r²SCAN": 1.91, "HSE06": 1.94, "DD-PBE0": 1.98, "HISS": 2.09, "HSE06, relaxed": 1.95}}, "the formation energy at charge +2 at the top of the lowest way of hops across a cell, with the Fermi level at the conduction edge, in eV": {"cells": 8, "mean": {"r²SCAN": 4.78, "HSE06": 5.12, "DD-PBE0": 6.3, "HISS": 6.17, "HSE06, relaxed": 5.16}, "standard_deviation": {"r²SCAN": 0.22, "HSE06": 0.25, "DD-PBE0": 0.26, "HISS": 0.31, "HSE06, relaxed": 0.24}, "least": {"r²SCAN": 4.36, "HSE06": 4.7, "DD-PBE0": 5.89, "HISS": 5.7, "HSE06, relaxed": 4.76}, "most": {"r²SCAN": 5.01, "HSE06": 5.42, "DD-PBE0": 6.65, "HISS": 6.56, "HSE06, relaxed": 5.46}}, "log10 of D, in cm²/s, at 100 °C": {"cells": 8, "mean": {"r²SCAN": -23.3, "HSE06": -23.6, "DD-PBE0": -24.1, "HISS": -25.5, "HSE06, relaxed": -23.7}, "standard_deviation": {"r²SCAN": 2.9, "HSE06": 3.0, "DD-PBE0": 3.1, "HISS": 3.1, "HSE06, relaxed": 3.0}}, "log10 of D, in cm²/s, at 200 °C": {"cells": 8, "mean": {"r²SCAN": -18.6, "HSE06": -18.9, "DD-PBE0": -19.2, "HISS": -20.3, "HSE06, relaxed": -18.9}, "standard_deviation": {"r²SCAN": 2.3, "HSE06": 2.3, "DD-PBE0": 2.4, "HISS": 2.4, "HSE06, relaxed": 2.3}}, "log10 of D, in cm²/s, at 300 °C": {"cells": 8, "mean": {"r²SCAN": -15.6, "HSE06": -15.8, "DD-PBE0": -16.1, "HSE06, relaxed": -15.9}, "standard_deviation": {"r²SCAN": 1.8, "HSE06": 1.8, "DD-PBE0": 1.9, "HISS": 2.0, "HSE06, relaxed": 1.8}}, "log10 of D, in cm²/s, at 400 °C": {"cells": 8, "mean": {"r²SCAN": -13.5, "HSE06": -13.7, "DD-PBE0": -13.9, "HISS": -14.5, "HSE06, relaxed": -13.8}, "standard_deviation": {"r²SCAN": 1.5, "HSE06": 1.5, "DD-PBE0": 1.6, "HISS": 1.7, "HSE06, relaxed": 1.5}}, "log10 of D at the edge, in cm²/s, at 100 °C": {"cells": 8, "mean": {"r²SCAN": -25.7, "HSE06": -32.3, "DD-PBE0": -46.8, "HISS": -42.6, "HSE06, relaxed": -32.9}, "standard_deviation": {"r²SCAN": 3.3, "HSE06": 3.1, "DD-PBE0": 3.2, "HISS": 3.8, "HSE06, relaxed": 3.0}}, "log10 of D at the edge, in cm²/s, at 200 °C": {"cells": 8, "mean": {"r²SCAN": -20.4, "HSE06": -25.5, "DD-PBE0": -37.0, "HISS": -33.6, "HSE06, relaxed": -26.0}, "standard_deviation": {"r²SCAN": 2.6, "HSE06": 2.4, "DD-PBE0": 2.5, "HISS": 3.0, "HSE06, relaxed": 2.3}}, "log10 of D at the edge, in cm²/s, at 300 °C": {"cells": 8, "standard_deviation": {"r²SCAN": 2.1, "HSE06": 2.0, "DD-PBE0": 2.0, "HISS": 2.4, "HSE06, relaxed": 1.9}}, "log10 of D at the edge, in cm²/s, at 400 °C": {"cells": 8, "mean": {"r²SCAN": -14.6, "HSE06": -18.0, "DD-PBE0": -26.1, "HISS": -23.8, "HSE06, relaxed": -18.3}, "standard_deviation": {"r²SCAN": 1.7, "HSE06": 1.7, "DD-PBE0": 1.7, "HISS": 2.0, "HSE06, relaxed": 1.6}}, "r²SCAN's_energy_at_charge_+2_after_a_plain_relaxation,_over_its_cell's_mean,_by_the_metals_about_the_O_eV": {"GaZn2": "-0.41, with a standard deviation of 0.53 over 19 sites", "Ga4": "-0.30, with a standard deviation of 0.85 over 22 sites", "Ga3Zn": "-0.12, with a standard deviation of 0.61 over 48 sites", "Ga2": "-0.10, with a standard deviation of 0.83 over 15 sites", "Ga2Zn2": "-0.02, with a standard deviation of 0.62 over 29 sites", "Ga3": "0.02, with a standard deviation of 0.84 over 417 sites", "Ga2Zn": "0.07, with a standard deviation of 0.81 over 255 sites"}}